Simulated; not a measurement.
{"formula": "SrTe", "space_group": "Fm-3m", "property": "the gap and the moments in a hybrid functional", "method": {"name": "a hybrid functional, starting from the crystal as relaxed in r²SCAN+rVV10", "program": "dft", "settings": {"hybrid": "r2SCANh"}, "run_in": "r²SCANh", "as_run": ["The DFT code calculated the crystal as relaxed in r²SCAN+rVV10, with no atom moved, in r²SCANh, which has 10% exact exchange at every range, with the rest of exchange and correlation from r²SCAN."], "in_general": "Bands and any moments are made self-consistent in the hybrid from the ground state's magnetic order, with atoms held and without spin–orbit coupling. The less a crystal screens, the more exact exchange it needs. In our tests against 125 nonmagnetic solids' measured gaps, HSE06 was mostly nearer where PBE0 gave under 5 eV, which averaged 0.5 too wide. PBE0 was nearer above. Beyond 6.5 eV both fell short. The DFT code gives the levels and the moments, and our own scripts find the band edges among them.", "caveats": ["Spin–orbit coupling, which is left out, may narrow this gap. In our tests on 257 tellurides, pooled over methods from PBE and r²SCAN to hybrids and G₀W₀, it took 0.2 eV off the gap in the median, and up to 0.6."]}, "notes": ["The DFT code calculated the crystal as relaxed in r²SCAN+rVV10, with no atom moved, in r²SCANh, which has 10% exact exchange at every range, with the rest of exchange and correlation from r²SCAN."], "values": {"band_gap_by_r²SCANh_in_eV": 2.61}, "structure": {"cell": {"a": 6.666}, "sites": [["Sr", "4a", 0, 0, 0], ["Te", "4b", 0.5, 0.5, 0.5]], "relaxed_in": "r²SCAN+rVV10", "starting_structure": "a calculated one from the Materials Project"}, "notes_on_the_results": {"notes": ["Band gap (r²SCANh): 2.61 eV, indirect, from Γ to X. The least direct gap is 3.40 eV, at X. Spin–orbit coupling, which is left out, may narrow this gap. In our tests on 257 tellurides, pooled over methods from PBE and r²SCAN to hybrids and G₀W₀, it took 0.2 eV off the gap in the median, and up to 0.6. r²SCAN+rVV10's own gap is 2.08 eV, and its least direct gap is 2.83 eV."]}, "run_times": {"this_calculation": ["r²SCANh single point with band energies (2 atoms, 5×5×5 k-mesh, bands at 1 k-point): 9 s on 16 vCPUs (AMD EPYC)."]}}